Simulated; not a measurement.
{"material": "amorphous SiO₂/largely crystalline HfO₂ with an oxide layer of 50% Lu and 50% Y", "family": "dipole layers between amorphous silica and largely crystalline hafnia", "design": {"dopant": "Lu", "codopant": "Y", "share": 50}, "added_cations_1e14_per_cm2": {"Lu": 3.63, "Y": 3.63}, "method": "Learned potentials made this structure. NEP89 quenched the two films, and PET-MAD relaxed them, and then, with every mass set to 25 u, melted the middle of the stack at 5000 K, held it at 3200 K for 4.5 ps, cooled it to 1400 K in 9 ps and then to 100 K, and relaxed it. r²SCAN at 500 eV (PAW, Γ point, dipole correction) then relaxed it for up to 12 steps, towards 0.12 eV/Å. Atoms tagged 0 stayed where the potentials put them, and those tagged 2 moved as one body. The undoped stacks' and crystalline oxides' values were calculated beforehand in the DFT code, with the same PAW files. A threshold shift is the vacuum step of a blank, which is the same stack with a layer of HfO₂, less this stack's.", "check_against_measurements": "This method missed its check: for six elements, differences between mean shifts were 0.32 V off, where 0.25 was allowed and predicting no change gives 0.44. That supports a large change's direction, and not its size. The other quantities are unchecked. No measured shift was compared for Lu. Measured with Y alone, in other stacks: −0.14 V for 0.1 nm of its oxide, and −0.22 V for 0.7 nm (Zheng et al., IEEE Transactions on Electron Devices, 2022).", "limits": "There is no silicon channel, gate metal or fixed charge, and the layer was put at the interface by hand. The potentials have no explicit long-range electrostatics. PET-MAD's energies favour large dipoles more than r²SCAN's do, so it probably exaggerates differences between layers. The slab's free faces can set its gap. The melt's height is fixed by an assumed volume for each oxide, which the added thickness mostly repeats.", "note": "This is one small glass. Its step scatters from glass to glass by 0.6 to 1.2 V, depending on the layer, so only the mean of many is a prediction. A state's shares are as the DFT code divides it among the atoms, and another division would give other shares.", "zero_of_the_shifts": "The blank only adds HfO₂ to HfO₂, which should shift nothing, yet its vacuum step lies 0.26 ± 0.05 V from that of the stack with no layer, for an unknown cause. So the zero of these shifts is unsure by about that much, and those from the blank were mostly more negative than the measured ones.", "threshold_shift_of_all_cells_V": {"mean": -0.373, "standard_error": 0.077, "cells": 128, "mean_from_the_stack_with_no_layer": -0.108}, "r2SCAN": {"vacuum_step_hafnia_less_silica_eV": -1.367, "slab_gap_eV": 4.246, "highest_filled_state_shares": {"O": 0.93, "Si": 0.0, "Hf": 0.02, "Lu": 0.03, "Y": 0.01}, "lowest_empty_state_shares": {"O": 0.4, "Si": 0.0, "Hf": 0.59, "Lu": 0.0, "Y": 0.0}, "threshold_shift_V": -0.273, "largest_force_left_eV_per_angstrom": 0.888, "dopants": {"Lu": {"effective_coordination_number": 5.23, "oxygen_bond_angstrom": 2.217, "share_of_its_oxygens_on_Si": 0.44, "share_of_its_oxygens_on_Hf": 0.5}, "Y": {"effective_coordination_number": 5.03, "oxygen_bond_angstrom": 2.26, "share_of_its_oxygens_on_Si": 0.45, "share_of_its_oxygens_on_Hf": 0.45}}, "Si_O_Si_bridges": 42, "oxygens_on_one_Si": 12, "O_O_bonds": 0}, "HSE06_on_that_structure": {"vacuum_step_hafnia_less_silica_eV": -1.498, "slab_gap_eV": 5.275}, "structure_from_the_learned_potentials": {"cell_angstrom": [10.5, 10.5, 29.0], "elements": "O O Si O Si O Si O O O O Si O Si O O Si O O O O O O Si O O O O Si O O O Si Si Si O O Si O O Si O Si O O Si Si O O Si O Si Si O Si Si O O O O O O O O O O O Si O O Si Si O O Hf Hf O O O Hf Hf O O O O Hf Hf O Hf O Hf Hf O O O O O O O Hf Hf O O O O O O O O O Hf Hf O O O Hf Hf O O Hf O Hf O O O O Hf O Hf Hf O Hf Hf O O O O O Hf O Hf O O O Lu Lu Y Y O O Y O O O Y O O O O O Lu O Lu O", "tags": "00001100111011010101000000110000100001011011001110101111010001100100101011122122111212212221211121221111211112211212122221222111222112221212122111111111111111111111", "positions_angstrom": [[2.664, 7.051, 7.612], [5.564, 3.476, 8.083], [6.219, 0.589, 7.113], [2.446, 10.055, 9.023], [5.029, 3.792, 11.997], [8.223, 9.937, 10.513], [6.163, 3.412, 6.582], [1.375, 8.033, 5.579], [5.005, 0.842, 15.203], [7.048, 6.843, 10.306], [9.68, 7.716, 12.038], [8.824, 4.387, 7.4], [5.648, 5.279, 11.803], [5.785, 0.979, 12.132], [7.292, 1.156, 8.225], [0.858, 5.656, 11.284], [5.41, 6.345, 6.089], [4.318, 6.903, 10.029], [6.736, 7.254, 5.78], [0.217, 10.465, 10.086], [0.376, 8.959, 7.83], [8.032, 5.595, 8.08], [9.531, 3.603, 8.641], [0.558, 3.048, 8.663], [3.46, 4.846, 8.661], [6.916, 9.828, 6.378], [6.1, 2.603, 12.442], [6.021, 0.831, 10.521], [0.179, 8.973, 6.232], [4.008, 6.889, 5.395], [3.392, 2.081, 8.683], [5.607, 4.732, 5.765], [0.455, 4.092, 11.552], [7.649, 8.38, 6.57], [3.836, 6.4, 8.539], [9.908, 4.815, 6.26], [5.872, 1.86, 6.116], [9.553, 0.423, 11.071], [5.21, 6.528, 7.688], [1.207, 8.048, 10.236], [9.016, 4.155, 13.588], [7.77, 8.082, 8.181], [5.592, 6.748, 11.071], [9.611, 6.743, 9.63], [9.162, 8.438, 5.933], [3.307, 0.58, 8.061], [8.115, 6.816, 9.1], [9.363, 4.11, 11.99], [7.601, 4.942, 13.966], [0.934, 4.253, 6.154], [4.192, 3.957, 13.362], [4.21, 3.451, 8.947], [7.488, 0.82, 9.819], [3.188, 9.552, 14.553], [1.035, 9.337, 9.275], [3.743, 0.547, 14.23], [0.987, 2.714, 5.533], [4.438, 3.378, 10.563], [1.383, 4.032, 7.684], [1.86, 5.415, 5.521], [4.829, 0.07, 7.809], [0.908, 3.178, 10.245], [8.7, 1.719, 10.463], [2.594, 0.757, 6.606], [7.766, 3.491, 6.601], [6.926, 0.24, 13.003], [0.278, 0.039, 5.725], [2.464, 6.873, 5.992], [5.732, 7.828, 12.232], [0.528, 1.597, 7.914], [0.078, 7.055, 10.906], [1.073, 1.298, 6.384], [4.751, 7.052, 19.881], [1.936, 8.601, 17.568], [8.691, 5.373, 19.533], [2.355, 8.773, 23.184], [0.884, 8.776, 21.791], [4.617, 1.835, 17.885], [8.855, 8.784, 21.584], [2.356, 1.771, 23.184], [8.508, 8.84, 19.522], [7.338, 8.614, 17.741], [7.611, 0.447, 16.257], [1.209, 0.024, 23.605], [1.864, 5.458, 17.813], [2.356, 5.269, 23.182], [10.272, 3.522, 22.069], [4.603, 5.382, 17.875], [7.609, 5.275, 23.168], [3.654, 7.022, 23.554], [5.018, 7.024, 22.079], [3.539, 1.77, 19.516], [3.652, 0.022, 23.559], [7.281, 2.35, 18.422], [9.726, 3.567, 19.921], [0.174, 0.046, 15.961], [8.855, 1.774, 21.586], [4.71, 10.45, 19.911], [0.887, 5.272, 21.786], [5.016, 0.023, 22.081], [3.299, 5.336, 19.388], [10.021, 5.142, 14.424], [4.643, 8.514, 17.684], [2.219, 7.116, 19.64], [3.601, 8.777, 21.598], [2.536, 1.644, 14.354], [10.09, 0.022, 19.936], [4.728, 3.571, 19.909], [2.22, 3.345, 19.184], [6.131, 8.775, 21.785], [5.02, 3.522, 22.078], [0.693, 3.699, 17.835], [10.014, 7.003, 19.852], [6.133, 1.772, 21.792], [2.334, 0.166, 19.068], [10.274, 7.024, 22.067], [0.616, 7.036, 18.09], [8.906, 7.027, 23.536], [6.463, 0.021, 23.603], [7.608, 8.775, 23.17], [8.859, 5.276, 21.583], [6.129, 6.925, 18.179], [1.208, 3.524, 23.605], [8.904, 0.026, 23.547], [3.605, 1.77, 21.598], [10.313, 1.8, 18.064], [0.688, 10.454, 17.938], [9.947, 0.421, 12.607], [7.61, 1.772, 23.174], [10.27, 0.026, 22.071], [3.653, 3.519, 23.554], [3.428, 8.746, 19.359], [8.821, 1.685, 19.486], [6.133, 5.275, 21.784], [6.464, 3.527, 23.599], [1.211, 7.021, 23.6], [3.493, 5.97, 15.083], [8.904, 3.525, 23.54], [8.639, 6.336, 15.326], [3.605, 5.27, 21.598], [5.762, 3.561, 17.916], [0.887, 1.775, 21.789], [6.465, 7.025, 23.598], [7.473, 7.098, 19.752], [5.513, 5.255, 14.743], [0.388, 1.469, 14.3], [6.096, 0.099, 17.805], [3.283, 7.981, 15.883], [4.3, 0.639, 12.64], [6.731, 6.39, 16.209], [6.903, 1.813, 14.782], [7.052, 5.021, 18.524], [10.095, 7.278, 16.294], [7.528, 0.052, 19.551], [7.744, 8.654, 12.416], [8.222, 8.061, 14.491], [5.929, 3.554, 15.924], [1.145, 3.21, 16.028], [8.997, 2.665, 14.251], [1.164, 3.44, 12.853], [8.883, 9.301, 16.102], [9.803, 5.231, 17.847], [2.35, 4.055, 14.466], [9.9, 8.946, 18.064]]}, "structure_after_r2SCAN": {"cell_angstrom": [10.5, 10.5, 29.0], "elements": "O O Si O Si O Si O O O O Si O Si O O Si O O O O O O Si O O O O Si O O O Si Si Si O O Si O O Si O Si O O Si Si O O Si O Si Si O Si Si O O O O O O O O O O O Si O O Si Si O O Hf Hf O O O Hf Hf O O O O Hf Hf O Hf O Hf Hf O O O O O O O Hf Hf O O O O O O O O O Hf Hf O O O Hf Hf O O Hf O Hf O O O O Hf O Hf Hf O Hf Hf O O O O O Hf O Hf O O O Lu Lu Y Y O O Y O O O Y O O O O O Lu O Lu O", "tags": "00001100111011010101000000110000100001011011001110101111010001100100101011122122111212212221211121221111211112211212122221222111222112221212122111111111111111111111", "positions_angstrom": [[2.664, 7.051, 7.612], [5.564, 3.476, 8.083], [6.219, 0.589, 7.113], [2.446, 10.055, 9.023], [5.141, 3.787, 11.794], [8.238, 9.958, 10.474], [6.163, 3.412, 6.582], [1.375, 8.033, 5.579], [4.949, 0.987, 15.077], [7.102, 7.045, 10.322], [9.657, 7.771, 11.963], [8.824, 4.387, 7.4], [6.005, 4.979, 11.153], [5.779, 0.911, 12.12], [7.292, 1.156, 8.225], [0.923, 5.749, 11.219], [5.41, 6.345, 6.089], [4.363, 6.881, 10.029], [6.736, 7.254, 5.78], [0.197, 10.528, 10.044], [0.376, 8.959, 7.83], [8.032, 5.595, 8.08], [9.531, 3.603, 8.641], [0.558, 3.048, 8.663], [3.46, 4.846, 8.661], [6.916, 9.828, 6.378], [6.052, 2.552, 12.422], [5.998, 0.799, 10.499], [0.179, 8.973, 6.232], [4.008, 6.889, 5.395], [3.392, 2.081, 8.683], [5.607, 4.732, 5.765], [0.47, 4.213, 11.499], [7.649, 8.38, 6.57], [3.836, 6.4, 8.539], [9.908, 4.815, 6.26], [5.872, 1.86, 6.116], [9.534, 0.475, 11.035], [5.21, 6.528, 7.688], [1.217, 8.118, 10.234], [8.926, 4.383, 13.457], [7.77, 8.082, 8.181], [5.676, 6.537, 10.964], [9.649, 6.756, 9.588], [9.162, 8.438, 5.933], [3.307, 0.58, 8.061], [8.15, 6.831, 9.082], [9.364, 4.304, 11.882], [7.489, 5.089, 13.866], [0.934, 4.253, 6.154], [4.301, 4.386, 12.996], [4.21, 3.451, 8.947], [7.466, 0.828, 9.812], [2.971, 9.751, 14.457], [1.019, 9.388, 9.263], [3.676, 0.663, 14.113], [0.987, 2.714, 5.533], [4.344, 3.232, 10.54], [1.383, 4.032, 7.684], [1.86, 5.415, 5.521], [4.829, 0.07, 7.809], [0.909, 3.229, 10.242], [8.643, 1.76, 10.461], [2.594, 0.757, 6.606], [7.766, 3.491, 6.601], [6.898, 0.11, 12.934], [0.278, 0.039, 5.725], [2.464, 6.873, 5.992], [5.703, 7.248, 12.412], [0.528, 1.597, 7.914], [0.1, 7.114, 10.867], [1.073, 1.298, 6.384], [4.179, 7.502, 19.472], [1.42, 9.126, 17.381], [8.105, 5.841, 19.086], [1.734, 9.25, 22.729], [0.263, 9.253, 21.335], [4.076, 2.316, 17.433], [8.234, 9.261, 21.128], [1.736, 2.248, 22.728], [7.895, 9.355, 19.038], [6.755, 9.072, 17.258], [7.4, 0.918, 16.047], [0.588, 0.502, 23.149], [1.302, 5.931, 17.411], [1.735, 5.746, 22.726], [9.651, 4.0, 21.613], [4.023, 5.838, 17.44], [6.988, 5.752, 22.713], [3.033, 7.499, 23.098], [4.398, 7.501, 21.623], [2.997, 2.227, 19.061], [3.031, 0.5, 23.104], [6.804, 2.889, 17.787], [9.149, 4.066, 19.448], [-0.156, 0.397, 15.639], [8.234, 2.251, 21.131], [4.144, 10.902, 19.438], [0.266, 5.749, 21.33], [4.395, 0.5, 21.625], [2.758, 5.78, 18.975], [9.891, 5.357, 14.335], [4.044, 8.836, 17.242], [1.668, 7.541, 19.29], [2.98, 9.254, 21.142], [2.582, 1.86, 14.198], [9.463, 0.48, 19.463], [4.128, 4.036, 19.478], [1.648, 3.808, 18.766], [5.51, 9.252, 21.329], [4.399, 4.0, 21.622], [0.228, 4.127, 17.366], [9.428, 7.45, 19.451], [5.512, 2.249, 21.336], [1.74, 0.694, 18.738], [9.653, 7.501, 21.611], [0.148, 7.557, 17.814], [8.285, 7.504, 23.081], [5.842, 0.499, 23.147], [6.987, 9.252, 22.714], [8.238, 5.753, 21.128], [5.58, 7.372, 17.746], [0.588, 4.001, 23.149], [8.283, 0.503, 23.091], [2.984, 2.248, 21.142], [9.774, 2.291, 17.625], [0.123, 10.905, 17.622], [9.957, 0.538, 12.552], [6.989, 2.25, 22.718], [9.65, 0.503, 21.616], [3.032, 3.996, 23.098], [2.903, 9.207, 18.925], [8.22, 2.185, 18.972], [5.512, 5.752, 21.328], [5.843, 4.004, 23.144], [0.59, 7.498, 23.144], [3.278, 6.266, 14.715], [8.282, 4.002, 23.084], [8.604, 6.483, 15.355], [2.984, 5.747, 21.142], [5.192, 4.044, 17.48], [0.266, 2.252, 21.333], [5.844, 7.503, 23.142], [6.915, 7.598, 19.292], [5.373, 5.936, 14.29], [0.352, 1.777, 14.091], [5.526, 0.48, 17.208], [2.43, 8.086, 15.535], [4.269, 0.593, 12.554], [6.483, 6.647, 16.023], [6.74, 2.419, 14.717], [6.361, 5.434, 18.388], [10.204, 7.698, 15.794], [6.926, 0.57, 19.051], [7.666, 8.547, 12.286], [7.975, 8.094, 14.324], [5.354, 4.012, 15.498], [0.999, 3.478, 15.755], [8.897, 2.882, 14.093], [1.167, 3.636, 12.832], [8.477, 9.722, 15.61], [9.144, 5.72, 17.268], [2.592, 4.133, 14.346], [9.32, 9.32, 17.602]]}, "run_times": ["melt and quench of 2 cells with the learned potential PET-MAD, 64 runs (164 atoms): 2,047 to 5,212 s each on 4 vCPUs (AMD EPYC, Intel Xeon).", "r²SCAN relaxation, 128 runs (164 atoms): 135 to 1,045 s each on 16 vCPUs (AMD EPYC, Intel Xeon).", "HSE06 single point, 4 runs (164 atoms): 810 to 1,024 s each on 16 vCPUs (Intel Xeon)."]}